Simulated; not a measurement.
{"formula": "Sr7ZrN6", "space_group": "Pbcn", "property": "electric field gradients and quadrupole couplings", "method": {"name": "r²SCAN", "program": "dft", "known_error": "In our tests on 74 crystals, 83 quadrupole couplings of various elements lay typically 10% from the measured ones, and within 25% four times in five, though small ones can be far off."}, "notes": ["The gradients are for atoms at rest. Vzz is the tensor's principal value of largest size. A coupling is the size of eQVzz/h, for the isotope's tabulated quadrupole moment Q (Stone, IAEA, INDC(NDS)-0833, 2021). A site's number counts its element's sites in the structure's order.", "The remaining notes are on the crystal's structure and ground state.", "The gap in r²SCAN is typically 20 to 30% too narrow, by our tests."], "caution": "Some of these results are doubtful; see the notes after them.", "structure": {"cell": {"a": 12.147, "b": 6.765, "c": 13.866}, "sites": [["Sr", "4c", 0, 0.0318, 0.25], ["Sr", "8d", 0.0399, 0.2252, 0.5111], ["Sr", "8d", 0.2178, 0.3895, 0.116], ["Sr", "8d", 0.2309, 0.3462, 0.87], ["Zr", "4c", 0, 0.5331, 0.25], ["N", "8d", 0.0829, 0.3461, 0.3434], ["N", "8d", 0.1208, 0.2791, 0.6913], ["N", "8d", 0.1603, 0.0999, 0.9955]], "relaxed_in": "r²SCAN", "starting_structure": "a calculated one from the Materials Project"}, "values": {"sites": {"Sr1": {"Vzz_1e21_V_per_m2": -15.2, "asymmetry": 0.14, "isotope": "87Sr", "quadrupole_coupling_size_MHz": 112, "highest_NQR_line_MHz": 18.6}, "Sr2": {"Vzz_1e21_V_per_m2": 10.2, "asymmetry": 0.89, "isotope": "87Sr", "quadrupole_coupling_size_MHz": 75.3, "highest_NQR_line_MHz": 11.7}, "Sr3": {"Vzz_1e21_V_per_m2": -6.13, "asymmetry": 0.6, "isotope": "87Sr", "quadrupole_coupling_size_MHz": 45.2, "highest_NQR_line_MHz": 7.32}, "Sr4": {"Vzz_1e21_V_per_m2": -6.91, "asymmetry": 0.82, "isotope": "87Sr", "quadrupole_coupling_size_MHz": 51.0, "highest_NQR_line_MHz": 8.01}, "Zr": {"Vzz_1e21_V_per_m2": 7.72, "asymmetry": 0.16, "isotope": "91Zr", "quadrupole_coupling_size_MHz": 32.9, "highest_NQR_line_MHz": 9.81}, "N1": {"Vzz_1e21_V_per_m2": -3.81, "asymmetry": 0.89, "Vzz_axis": "towards a neighbouring Zr", "isotope": "14N", "quadrupole_coupling_size_MHz": 1.88, "highest_NQR_line_MHz": 1.83}, "N2": {"Vzz_1e21_V_per_m2": -3.08, "asymmetry": 0.53, "Vzz_axis": "at 16° to its shortest bond (to Zr)", "isotope": "14N", "quadrupole_coupling_size_MHz": 1.52, "highest_NQR_line_MHz": 1.34}, "N3": {"Vzz_1e21_V_per_m2": -1.48, "asymmetry": 0.78, "Vzz_axis": "at 44° to its shortest bond (to Sr)", "isotope": "14N", "quadrupole_coupling_size_MHz": 0.732, "highest_NQR_line_MHz": 0.692}}}, "ground_state": {"method": "r²SCAN", "program": "dft", "energy_above_hull_meV_per_atom": 28, "magnetic_order": "none"}, "notes_on_the_results": {"notes": ["By Löwdin's projections, N1's p orbital along the axis of Vzz holds 1.45 electrons, and the two across it 1.38 each on average; N2's p orbital along the axis of Vzz holds 1.45 electrons, and the two across it 1.39 each on average; N3's p orbital along the axis of Vzz holds 1.43 electrons, and the two across it 1.37 each on average. These counts move charge from anions to cations, so they compare only between sites with like neighbours, and to about 0.03 electron. In our tests an imbalance of under 0.2 electron followed the gradient poorly.", "Where the asymmetry is near 1, Vzz's sign and axis say little."]}, "run_times": {"this_property": ["r²SCAN single point with electric field gradients (56 atoms, 32 k-points): 26 s on 16 vCPUs (AMD EPYC).", "r²SCAN single point (56 atoms, 32 k-points): 46 s on 16 vCPUs (AMD EPYC).", "Together these used 19 vCPU-minutes."]}}